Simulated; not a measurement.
{"material": "amorphous SiO₂/largely crystalline HfO₂ with an oxide layer of 75% Sr and 25% Tc", "family": "dipole layers between amorphous silica and largely crystalline hafnia", "design": {"dopant": "Tc", "codopant": "Sr", "share": 75}, "added_cations_1e14_per_cm2": {"Sr": 5.44, "Tc": 1.81}, "method": "Learned potentials made this structure. NEP89 quenched the two films, and PET-MAD relaxed them, and then, with every mass set to 25 u, melted the middle of the stack at 5000 K, held it at 3200 K for 4.5 ps, cooled it to 1400 K in 9 ps and then to 100 K, and relaxed it. r²SCAN at 500 eV (PAW, Γ point, dipole correction) then relaxed it for up to 12 steps, towards 0.12 eV/Å. Atoms tagged 0 stayed where the potentials put them, and those tagged 2 moved as one body. The undoped stacks' and crystalline oxides' values were calculated beforehand in the DFT code, with the same PAW files. A threshold shift is the vacuum step of a blank, which is the same stack with a layer of HfO₂, less this stack's. In trials with Tc alone, no chain of bonds joined the silica to the hafnia in 8 of 11 cells. The shift of such a cell is that of two separate faces with the oxide between them, and not of a bonded gate stack.", "check_against_measurements": "This method missed its check: for six elements, differences between mean shifts were 0.32 V off, where 0.25 was allowed and predicting no change gives 0.44. That supports a large change's direction, and not its size. The other quantities are unchecked. Measured with Sr alone, in other stacks: the most negative of five caps of unknown dose (Kirsch et al., Applied Physics Letters, 2008), whose shifts were 0.25 to 0.6 V in size (Sivasubramani et al., VLSI Symposium 2007). No measured shift was compared for Tc.", "limits": "There is no silicon channel, gate metal or fixed charge, and the layer was put at the interface by hand. The potentials have no explicit long-range electrostatics. PET-MAD's energies favour large dipoles more than r²SCAN's do, so it probably exaggerates differences between layers. The slab's free faces can set its gap. The melt's height is fixed by an assumed volume for each oxide, which the added thickness mostly repeats.", "note": "This is one small glass. Its step scatters from glass to glass by 0.6 to 1.2 V, depending on the layer, so only the mean of many is a prediction. A state's shares are as the DFT code divides it among the atoms, and another division would give other shares.", "zero_of_the_shifts": "The blank only adds HfO₂ to HfO₂, which should shift nothing, yet its vacuum step lies 0.26 ± 0.05 V from that of the stack with no layer, for an unknown cause. So the zero of these shifts is unsure by about that much, and those from the blank were mostly more negative than the measured ones.", "threshold_shift_of_all_cells_V": {"mean": -0.883, "standard_error": 0.09, "cells": 110, "mean_from_the_stack_with_no_layer": -0.602}, "left_out_of_the_mean_because": "the gap was under 0.2 eV", "r2SCAN": {"vacuum_step_hafnia_less_silica_eV": 1.337, "slab_gap_eV": 0.059, "highest_filled_state_shares": {"Si": 0.0, "O": 0.96, "Hf": 0.04, "Sr": 0.0, "Tc": 0.0}, "lowest_empty_state_shares": {"Si": 0.0, "O": 0.45, "Hf": 0.01, "Sr": 0.02, "Tc": 0.52}, "threshold_shift_V": -3.429, "largest_force_left_eV_per_angstrom": 0.27, "dopants": {"Sr": {"effective_coordination_number": 4.77, "oxygen_bond_angstrom": 2.476, "share_of_its_oxygens_on_Si": 0.29, "share_of_its_oxygens_on_Hf": 0.62}, "Tc": {"effective_coordination_number": 4.26, "oxygen_bond_angstrom": 1.766, "share_of_its_oxygens_on_Si": 0.1, "share_of_its_oxygens_on_Hf": 0.4}}, "Si_O_Si_bridges": 46, "oxygens_on_one_Si": 4, "O_O_bonds": 0}, "structure_from_the_learned_potentials": {"cell_angstrom": [10.5, 10.5, 30.0], "elements": "Si O Si Si Si O O O O Si O O Si O O O O O Si O O Si O O Si Si O Si O Si O O O O Si O O Si O Si O O O Si Si O Si Si Si O Si O O O Si O O O O O O O O Si O O O O O Si O O O Hf Hf Hf Hf Hf Hf O Hf O Hf O O O O O Hf Hf O O O O Hf O O O Hf O O O O O Hf O O O O Hf Hf Hf Hf O O O O O O O O Hf O Hf O O O Hf O O O O Hf O O O O Hf O Hf O O Hf O O O O Sr O O O O O O Sr Tc O Sr Sr O O O Tc Sr Sr", "tags": "111101100011101111100011001001100010010001111001001111000110010000110111121221211111212122211222211112121211212212112211112112211122112222221222111111111111111111111", "positions_angstrom": [[9.196, 8.645, 11.827], [9.302, 10.276, 11.997], [6.41, 7.673, 11.835], [2.658, 7.871, 9.335], [8.864, 7.868, 6.364], [0.434, 3.171, 12.419], [2.364, 7.504, 10.878], [5.533, 2.681, 6.701], [7.373, 4.471, 6.061], [2.384, 2.802, 8.917], [10.201, 6.408, 14.717], [9.341, 3.917, 10.323], [5.015, 4.953, 11.702], [10.433, 10.126, 8.592], [3.245, 9.37, 9.216], [8.867, 1.277, 9.812], [9.126, 8.251, 10.244], [3.179, 1.615, 9.64], [7.955, 7.475, 9.422], [9.747, 3.645, 5.412], [7.304, 3.575, 8.505], [9.928, 2.061, 5.792], [5.813, 6.23, 12.297], [10.456, 8.001, 12.533], [4.35, 5.27, 8.821], [6.373, 3.944, 7.212], [1.119, 8.72, 14.795], [0.784, 9.171, 7.58], [3.167, 4.187, 8.702], [2.14, 6.199, 11.817], [0.888, 5.414, 11.145], [6.188, 0.344, 5.682], [8.029, 0.079, 7.528], [1.421, 7.861, 8.266], [0.302, 3.89, 11.018], [2.064, 2.247, 7.453], [4.922, 0.519, 8.035], [6.516, 2.467, 13.087], [10.311, 8.581, 6.443], [8.949, 4.845, 6.194], [3.718, 6.763, 8.901], [1.977, 6.708, 13.337], [7.869, 7.943, 12.486], [8.539, 4.501, 9.061], [4.031, 0.252, 9.362], [1.906, 10.106, 6.897], [2.13, 1.106, 6.32], [8.317, 0.846, 11.26], [5.07, 1.144, 6.535], [5.334, 5.141, 7.553], [5.675, 10.364, 11.943], [6.997, 10.441, 11.026], [4.532, 0.238, 10.894], [7.98, 5.889, 9.632], [7.746, 10.481, 5.922], [3.649, 1.097, 5.737], [9.071, 6.394, 5.689], [5.248, 4.913, 10.112], [5.416, 3.498, 12.308], [9.815, 1.931, 7.421], [0.899, 1.515, 5.322], [5.678, 1.023, 13.072], [9.45, 4.824, 7.751], [9.256, 0.728, 8.36], [8.181, 7.773, 7.849], [7.981, 8.925, 5.482], [3.39, 5.107, 11.888], [7.843, 2.149, 12.102], [8.751, 1.072, 5.205], [0.602, 7.444, 13.924], [6.538, 7.826, 10.199], [1.206, 3.048, 9.952], [1.801, 9.005, 20.826], [7.036, 9.088, 24.366], [5.317, 7.512, 19.481], [8.786, 6.504, 23.267], [5.284, 1.252, 23.264], [3.578, 4.948, 20.697], [5.284, 6.501, 23.268], [7.353, 0.856, 19.014], [7.021, 4.722, 20.567], [0.017, 0.838, 19.023], [8.803, 2.247, 19.505], [3.676, 9.451, 15.026], [1.783, 10.383, 24.735], [8.818, 3.677, 21.002], [0.039, 5.095, 22.788], [1.79, 6.23, 21.118], [0.035, 9.091, 24.367], [1.784, 6.502, 23.272], [0.031, 10.344, 22.783], [1.669, 1.018, 21.152], [5.168, 3.801, 20.44], [3.533, 10.34, 22.78], [0.035, 3.838, 24.369], [7.036, 2.365, 22.977], [1.782, 2.689, 24.792], [10.442, 8.639, 19.183], [8.73, 7.483, 19.621], [3.568, 6.114, 19.075], [7.027, 6.196, 19.223], [8.786, 7.94, 24.794], [3.317, 0.888, 19.147], [5.284, 10.381, 24.737], [7.018, 10.172, 20.606], [0.036, 7.621, 22.977], [5.251, 6.284, 21.148], [7.053, 8.665, 19.072], [8.783, 10.381, 24.741], [3.587, 10.119, 20.633], [8.786, 1.253, 23.266], [3.535, 9.088, 24.365], [0.033, 10.071, 20.686], [1.784, 7.942, 24.795], [5.324, 0.929, 21.091], [5.326, 8.947, 20.887], [7.037, 10.338, 22.781], [3.534, 7.614, 22.979], [3.605, 8.631, 19.094], [8.741, 8.975, 20.993], [5.61, 7.366, 17.108], [2.022, 2.946, 15.857], [0.034, 2.372, 22.974], [1.669, 2.094, 19.329], [8.781, 6.197, 21.171], [7.036, 7.615, 22.978], [8.782, 5.13, 24.738], [1.843, 7.506, 19.368], [8.831, 1.005, 21.149], [7.253, 6.188, 15.273], [5.285, 2.689, 24.791], [3.531, 5.088, 22.785], [0.066, 4.771, 20.664], [2.579, 2.896, 17.72], [7.032, 5.089, 22.783], [3.534, 2.366, 22.977], [5.283, 5.13, 24.741], [3.533, 3.837, 24.368], [8.786, 2.689, 24.794], [1.782, 1.254, 23.263], [5.439, 8.841, 12.432], [5.285, 7.94, 24.791], [7.035, 3.836, 24.366], [1.784, 5.132, 24.748], [1.314, 0.555, 15.895], [10.465, 3.42, 19.03], [0.132, 3.279, 15.764], [9.247, 4.061, 14.071], [1.555, 7.446, 17.38], [7.365, 3.516, 18.946], [10.465, 6.147, 19.246], [1.967, 10.435, 12.89], [7.388, 8.882, 15.58], [1.96, 3.701, 20.572], [0.198, 5.391, 16.993], [7.226, 7.428, 16.42], [8.737, 7.279, 17.331], [2.798, 2.194, 12.182], [10.468, 9.322, 16.942], [2.56, 4.745, 15.568], [7.059, 3.072, 14.406], [3.047, 1.643, 14.498], [2.336, 10.403, 14.582], [3.33, 6.913, 15.976], [5.333, 2.174, 18.684]]}, "structure_after_r2SCAN": {"cell_angstrom": [10.5, 10.5, 30.0], "elements": "Si O Si Si Si O O O O Si O O Si O O O O O Si O O Si O O Si Si O Si O Si O O O O Si O O Si O Si O O O Si Si O Si Si Si O Si O O O Si O O O O O O O O Si O O O O O Si O O O Hf Hf Hf Hf Hf Hf O Hf O Hf O O O O O Hf Hf O O O O Hf O O O Hf O O O O O Hf O O O O Hf Hf Hf Hf O O O O O O O O Hf O Hf O O O Hf O O O O Hf O O O O Hf O Hf O O Hf O O O O Sr O O O O O O Sr Tc O Sr Sr O O O Tc Sr Sr", "tags": "111101100011101111100011001001100010010001111001001111000110010000110111121221211111212122211222211112121211212212112211112112211122112222221222111111111111111111111", "positions_angstrom": [[9.202, 8.603, 11.887], [9.326, 10.244, 11.991], [6.389, 7.676, 11.826], [2.648, 7.857, 9.35], [8.864, 7.868, 6.364], [0.386, 3.077, 12.407], [2.312, 7.476, 10.876], [5.533, 2.681, 6.701], [7.373, 4.471, 6.061], [2.384, 2.802, 8.917], [10.256, 6.195, 14.81], [9.338, 3.891, 10.31], [5.007, 4.938, 11.692], [10.433, 10.126, 8.592], [3.249, 9.356, 9.237], [8.86, 1.252, 9.814], [9.16, 8.195, 10.292], [3.144, 1.586, 9.63], [7.977, 7.471, 9.438], [9.747, 3.645, 5.412], [7.304, 3.575, 8.505], [9.928, 2.061, 5.792], [5.812, 6.224, 12.267], [10.389, 7.941, 12.695], [4.35, 5.27, 8.821], [6.373, 3.944, 7.212], [1.041, 8.577, 14.968], [0.784, 9.171, 7.58], [3.167, 4.187, 8.702], [2.118, 6.173, 11.841], [0.87, 5.368, 11.179], [6.188, 0.344, 5.682], [8.029, 0.079, 7.528], [1.421, 7.861, 8.266], [0.286, 3.853, 11.032], [2.064, 2.247, 7.453], [4.922, 0.519, 8.035], [6.522, 2.474, 13.072], [10.311, 8.581, 6.443], [8.949, 4.845, 6.194], [3.718, 6.763, 8.901], [1.945, 6.646, 13.356], [7.829, 7.964, 12.499], [8.541, 4.495, 9.064], [4.029, 0.246, 9.367], [1.906, 10.106, 6.897], [2.13, 1.106, 6.32], [8.325, 0.813, 11.272], [5.07, 1.144, 6.535], [5.334, 5.141, 7.553], [5.674, 10.37, 11.946], [7.002, 10.416, 11.037], [4.543, 0.268, 10.889], [7.985, 5.882, 9.627], [7.746, 10.481, 5.922], [3.649, 1.097, 5.737], [9.071, 6.394, 5.689], [5.251, 4.907, 10.099], [5.436, 3.49, 12.275], [9.815, 1.931, 7.421], [0.899, 1.515, 5.322], [5.681, 1.023, 13.078], [9.45, 4.824, 7.751], [9.256, 0.728, 8.36], [8.181, 7.773, 7.849], [7.981, 8.925, 5.482], [3.392, 5.12, 11.865], [7.851, 2.113, 12.107], [8.751, 1.072, 5.205], [0.586, 7.298, 14.045], [6.555, 7.832, 10.186], [1.196, 3.041, 9.942], [2.031, 8.558, 21.303], [7.27, 8.628, 24.791], [5.522, 7.05, 19.884], [9.02, 6.044, 23.692], [5.518, 0.792, 23.689], [3.814, 4.511, 21.124], [5.518, 6.041, 23.693], [7.597, 0.391, 19.44], [7.251, 4.28, 21.0], [0.244, 0.366, 19.416], [9.027, 1.82, 19.939], [3.668, 9.315, 15.161], [2.017, 9.923, 25.16], [9.037, 3.22, 21.435], [0.273, 4.635, 23.212], [2.019, 5.779, 21.512], [0.269, 8.631, 24.792], [2.018, 6.042, 23.696], [0.265, 9.884, 23.207], [1.88, 0.576, 21.55], [5.392, 3.363, 20.855], [3.767, 9.88, 23.205], [0.269, 3.378, 24.793], [7.27, 1.905, 23.401], [2.016, 2.229, 25.217], [10.718, 8.195, 19.664], [9.015, 7.003, 20.026], [3.821, 5.651, 19.419], [7.261, 5.775, 19.645], [9.02, 7.48, 25.219], [3.538, 0.45, 19.567], [5.518, 9.921, 25.162], [7.267, 9.764, 21.058], [0.27, 7.161, 23.401], [5.464, 5.838, 21.556], [7.351, 8.197, 19.25], [9.017, 9.921, 25.166], [3.816, 9.68, 21.061], [9.02, 0.793, 23.691], [3.769, 8.628, 24.79], [0.267, 9.64, 21.137], [2.018, 7.482, 25.22], [5.565, 0.484, 21.502], [5.64, 8.512, 21.219], [7.271, 9.878, 23.206], [3.768, 7.154, 23.404], [3.791, 8.174, 19.582], [8.923, 8.51, 21.356], [5.684, 7.32, 17.7], [2.005, 2.627, 16.157], [0.268, 1.912, 23.398], [1.878, 1.645, 19.721], [9.047, 5.722, 21.569], [7.27, 7.155, 23.402], [9.016, 4.67, 25.163], [2.028, 7.09, 19.835], [9.065, 0.548, 21.569], [7.367, 6.464, 15.961], [5.519, 2.229, 25.216], [3.765, 4.628, 23.21], [0.294, 4.32, 21.076], [2.618, 2.337, 17.965], [7.266, 4.629, 23.208], [3.768, 1.906, 23.402], [5.517, 4.67, 25.166], [3.767, 3.377, 24.793], [9.02, 2.229, 25.219], [2.016, 0.794, 23.688], [5.4, 8.841, 12.393], [5.519, 7.48, 25.216], [7.269, 3.376, 24.791], [2.018, 4.672, 25.172], [1.361, 0.28, 16.141], [10.679, 2.955, 19.474], [0.13, 3.056, 16.027], [9.331, 3.89, 14.287], [1.76, 7.112, 17.776], [7.589, 3.079, 19.373], [10.705, 5.68, 19.613], [1.966, 10.16, 13.031], [7.648, 9.11, 16.542], [2.222, 3.264, 20.921], [0.258, 5.234, 17.232], [7.404, 7.588, 17.24], [9.071, 7.09, 17.803], [2.599, 1.912, 12.274], [10.711, 9.044, 17.469], [2.588, 4.424, 15.952], [7.047, 3.101, 14.385], [2.864, 1.45, 14.585], [2.264, 10.148, 14.754], [3.699, 6.278, 16.848], [5.576, 1.697, 19.152]]}, "run_times": ["melt and quench of 2 cells with the learned potential PET-MAD, 64 runs (165 atoms): 2,570 to 5,866 s each on 4 vCPUs (AMD EPYC, Intel Xeon).", "r²SCAN relaxation, 127 runs (165 atoms): 171 to 1,228 s each on 16 vCPUs (AMD EPYC, Intel Xeon).", "HSE06 single point, 4 runs (165 atoms): 699 to 2,235 s each on 16 vCPUs (AMD EPYC, Intel Xeon)."]}